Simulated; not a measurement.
{"formula": "La2(HPO3)3·H2O", "space_group": "C2/c", "property": "refractive index and optical absorption", "method": {"name": "r²SCAN by independent particles, moved to HSE06's gap, without excitons, local fields, phonons or spin–orbit coupling", "program": "dft", "known_error": "In our tests on 54 crystals with direct gaps over 1.2 eV, it missed the refractive index measured below the gap by 3% on average, while Abbe numbers were about a quarter too high, and absorption near the edge was often only half the measured."}, "notes": ["r²SCAN misplaces the f levels of La, so the transitions from or to them are unreliable.", "The onsets share the error of HSE06's gap. In our tests on 19 crystals other than halides to which it gave over 6 eV, HSE06 missed the measured gap, mostly an edge of absorption, by 0.65 eV on average, and was usually too narrow.", "Coordinates of k are in the reciprocal axes of the conventional cell.", "The remaining notes are on the crystal's structure and ground state.", "The gap in r²SCAN is typically 20 to 30% too narrow, by our tests."], "structure": {"cell": {"a": 20.885, "b": 6.71, "c": 14.149, "beta": 101.34}, "sites": [["La", "8f", 0.1132, 0.116, 0.1555], ["La", "8f", 0.2167, 0.0004, 0.9159], ["H", "8f", 0.0036, 0.4034, 0.1759], ["H", "8f", 0.0328, 0.2676, 0.8621], ["H", "8f", 0.0609, 0.4437, 0.673], ["H", "8f", 0.092, 0.4125, 0.4642], ["H", "8f", 0.1719, 0.366, 0.7579], ["P", "8f", 0.0598, 0.0775, 0.8822], ["P", "8f", 0.1332, 0.3697, 0.5529], ["P", "8f", 0.2161, 0.4933, 0.8149], ["O", "8f", 0.0049, 0.0701, 0.377], ["O", "8f", 0.0501, 0.4235, 0.1953], ["O", "8f", 0.0944, 0.254, 0.6146], ["O", "8f", 0.1037, 0.0399, 0.8082], ["O", "8f", 0.1072, 0.0895, 0.9798], ["O", "8f", 0.1607, 0.4318, 0.0976], ["O", "8f", 0.1807, 0.3108, 0.3215], ["O", "8f", 0.1921, 0.2529, 0.5322], ["O", "8f", 0.2243, 0.0178, 0.7331], ["O", "8f", 0.2361, 0.3807, 0.912]], "relaxed_in": "r²SCAN", "starting_structure": "a calculated one from the Materials Project"}, "values": {"refractive_index_at_long_wavelengths": 1.66, "electronic_permittivity": 2.74, "refractive_index_at_589_nm": 1.67, "refractive_index_at_589_nm_by_polarisation": {"perpendicular to the ab plane": 1.66, "along b": 1.67, "along a": 1.68}, "birefringence_at_long_wavelengths": 0.019, "birefringence_at_589_nm": 0.02, "abbe_number": 69, "onset_of_direct_absorption_at_1_per_μm_eV": 7.26, "onset_above_band_gap_eV": 0.02, "onset_of_direct_absorption_at_10_per_μm_eV": 7.7, "direct_absorption_at_589_nm_per_μm": 0, "efficiency_of_an_ideal_solar_cell_0.5_μm_thick_by_direct_absorption_percent": 0.0}, "ground_state": {"method": "r²SCAN", "program": "dft", "energy_above_hull_meV_per_atom": 31, "magnetic_order": "none"}, "notes_on_the_results": {"notes": ["Every transition is moved up by 1.80 eV, which makes the least direct gap 7.25 eV, as in HSE06. That is also its band gap, to within 0.02 eV.", "The transition across r²SCAN's least direct gap, at a point near k = (0.17, 0.17, 0), is forbidden or nearly so: its Kane energy 2|p|²/m is under 0.01 eV. The first transition at that point whose mean Kane energy is 1 eV or more lies 1.85 eV higher.", "The polarisations' onsets lie close together: their spread, from where one reaches 1 per μm to where all do, is 0.06 eV.", "Up to 14 eV, the mean ε₂, smoothed, has a peak of 3.9 at 11.0 eV."]}, "run_times": {"this_property": ["HSE06 single point with band energies (80 atoms, 9 k-points, bands at 3 k-points): 9.1 min on 32 vCPUs (AMD EPYC).", "r²SCAN single point with independent-particle optics, 2 runs (80 atoms, 25 k-points): 65 s (1 k-point for the optics, 236 empty bands) and 45 min (313 empty bands) on 16 vCPUs (Intel Xeon).", "Together these used 17 vCPU-hours."]}}